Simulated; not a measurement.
{"formula": "Y4FeAu", "space_group": "C2/c", "property": "electric field gradients and quadrupole couplings", "method": {"name": "r²SCAN", "program": "dft", "known_error": "These runs use the DFT code's usual PAW data, as the ground state did."}, "notes": ["The gradients are for atoms at rest. Vzz is the tensor's principal value of largest size. A coupling is the size of eQVzz/h, for the isotope's tabulated quadrupole moment Q (Stone, IAEA, INDC(NDS)-0833, 2021). A site's number counts its element's sites in the structure's order.", "Spin–orbit coupling is left out, which can move the gradients at and beside Au. In our tests it moved some heavy elements' by next to nothing, and Bi's in Bi₂Se₃ by over half.", "The gradients are those of the magnetic state, whose order, uneven filling of the orbitals or slight distortion can give a site a gradient or an asymmetry that the structure's symmetry forbids. Where it makes a site's atoms differ, the largest is given. An NQR line leaves out the hyperfine field of that order, which would split it.", "The remaining notes are on the crystal's structure and ground state.", "r²SCAN puts the magnetic metals Cr, Fe and Co too low in energy beside many of their compounds, so one that has been made can seem unstable, most of all where that element is among its competing phases.", "r²SCAN can give a metal moments that are too large, or that the real one lacks, and can choose the wrong order."], "caution": "Some of these results are doubtful; see the notes after them.", "structure": {"cell": {"a": 9.019, "b": 13.225, "c": 6.321, "beta": 122.23}, "sites": [["Y", "8f", 0.1219, 0.1752, 0.0975], ["Y", "8f", 0.2067, 0.4353, 0.2843], ["Fe", "4e", 0, 0.9994, 0.25], ["Au", "4e", 0, 0.6332, 0.25]], "relaxed_in": "r²SCAN", "starting_structure": "a calculated one from the Alexandria database"}, "values": {"sites": {"Y1": {"Vzz_1e21_V_per_m2": -2.66, "asymmetry": 0.53}, "Y2": {"Vzz_1e21_V_per_m2": -6.65, "asymmetry": 0.61}, "Fe": {"Vzz_1e21_V_per_m2": -2.92, "asymmetry": 0.45}, "Au": {"Vzz_1e21_V_per_m2": 6.24, "asymmetry": 0.92, "Vzz_axis": "at 19° to its shortest bond (to Y)", "isotope": "197Au", "quadrupole_coupling_size_MHz": 82.5, "highest_NQR_line_MHz": 46.7}}}, "ground_state": {"method": "r²SCAN", "program": "dft", "energy_above_hull_meV_per_atom": 125, "magnetic_order": "antiferromagnetic"}, "notes_on_the_results": {"notes": ["The gradient at Au is less sure than the known error says. Those of linear gold(I) were 11 to 38% too small, and those of square-planar gold(III) up to 1.9 mm/s off, most of all where the measured one is near zero.", "At Y1, Y2 and Fe, a coarser mesh of k-points may change the gradient by up to a quarter, or by 0.04 × 10²¹ V/m² where it is small.", "Where the asymmetry is near 1, Vzz's sign and axis say little."]}, "run_times": {"this_property": ["r²SCAN single point with electric field gradients (24 atoms, 320 k-points, spin-polarised): 3.9 min on 16 vCPUs (Intel Xeon).", "r²SCAN single point with electric field gradients on a coarser k-mesh as a check (24 atoms, 144 k-points, spin-polarised): 2.4 min on 16 vCPUs (Intel Xeon).", "Together these used 1.7 vCPU-hours."]}}